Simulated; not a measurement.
{"film": "amorphous In–Ga–Zn oxide (In:Ga:Zn = 1:3:6)", "atoms_in_a_cell": {"In": 7, "Ga": 21, "Zn": 42, "O": 84}, "method": "Plane-wave PAW calculations in our DFT code, on periodic amorphous cells of about 72 metal atoms, which a learned potential quenched and r²SCAN relaxed. The other methods are single points there, and the nuclei are at rest. DD-PBE0 has 1/ε∞ of exact exchange, and HISS is a double range-separated hybrid. DD-RSH-CAM has Thomas and Fermi's range here, counting the d shells, which isn't fitted to ε(q) as the published method's is. In the gaps that share is 0.288 and that range 1.29 Å⁻¹, while for ε∞ DD-PBE0's share is 1.11 over r²SCAN's ε∞ of the cell. The structures are from the one k-point (¼, ¼, ¼), and the levels and masses from a 2×2×2 mesh that includes Γ. Permittivities are by perturbation theory, with the field on a shifted 2×2×2 mesh. The middle of the smooth cutoff is at 540 eV, or 510 in the hybrids and 570 in TASK, and the ageing's trials were at 330.", "film's_making": "The film is modelled by 8 cubic, periodic and stoichiometric cells of 154 atoms, with no surface and no hydrogen of their own. A learned potential cooled each from a melt, at 10 K/ps from 1,900 to 700 K, at no pressure. r²SCAN relaxed the cells to zero pressure, though a cube keeps a shear stress of about 1 GPa, and aged them: it put a vacancy (neutral, and +2) or a proton at each O, or a hydride beside each metal atom, relaxed, undid that and relaxed again, and kept any form that was over 0.04 eV lower with no O–O or metal–metal bond. A wider search can still find lower ones. A sputtered or ALD film isn't made so, and its structure may differ.", "definitions": "The gap is from the highest filled level to the lowest empty one. The former is a localised tail state, so it isn't a Tauc gap. An edge's zero is the electrostatic potential within 0.5 Å of the O nuclei, less the free atom's, as a mean. It depends on the PAW datasets, so only changes between films in one method mean anything. Those aren't band offsets, since the zero moves with O's neighbours, as a core level does. The mass is the mean of three at the conduction band's minimum, with no carriers. The ions' part is harmonic and at fixed strain, and one soft mode can raise it greatly, so a film's is its cells' median. A metal atom is bonded to each O within 2.65 Å for In, 2.4 for Ga and 2.5 for Zn. The number of atoms that a state is spread over is the inverse of the sum of their shares' squares. Bragg strength is the mean of the three largest |⟨exp(ik·r)⟩|², and crystal-like atoms are counted by Steinhardt's q₆, each for the more ordered of the cations and the anions. A cell that passed 0.35 or 25% was dropped.", "known_errors": "In one cell of InGaZnO₄, Γ alone gave gaps within 0.05 eV (1.1%) of this mesh's in r²SCAN, TASK, HSE06, PBE0, DD-RSH-CAM and G₀W₀, and finer meshes raised r²SCAN's ε∞ by 0.4%. G₀W₀'s gap there, at Γ, was 21% wider from HSE06 than from r²SCAN. Before any ageing, eight cells of InGaZnO₄ that were three times as large had mean gaps at Γ 11 ± 4% narrower in r²SCAN and 7 ± 2% in HSE06 than eight of this size (with standard errors). So the gap isn't converged in size, probably since a larger cell holds a deeper tail state. In r²SCAN those cells were 1.3 ± 0.8% denser, and their mean bonds 0.1 to 0.2% longer. For ten cells drawn at random across the films, r²SCAN in VASP (at 600 eV, with its own PAW datasets) gave gaps at Γ 1.2 to 2.7% narrower than our DFT code's, and pressures of 0.8 to 1.1 GPa, which our DFT code's stiffnesses turn into 0.8 to 1.2% more volume. With harder datasets, at 750 eV and Γ alone, one of them had −0.6 GPa.", "lab_check": "Against measured films, r²SCAN's densities of InGaZnO₄, In₂O₃ and Ga₂O₃ were 2.3% off and the peaks of six bond lengths 0.9% (root mean squares), within our bars of 5 and 2%. Ten measured gaps, of eight compositions from In:Ga:Zn 1:0:1 to Ga₂O₃, were compared with the nearest of ours. On average HSE06's were 21% too narrow, which misses our bar of 15%, r²SCAN's 56%, TASK's 25% and those of G₀W₀ on r²SCAN 6%, while HISS's were 8% too wide, DD-PBE0's 9% and DD-RSH-CAM's 34%. A measured gap is an extrapolated onset, which leaves out the tail states that set these. HSE06's changes with composition were off by 18% of the measured changes (0.14 eV), within our bar of 50%. With no bar set, for InGaZnO₄ and Ga₂O₃ the root of DD-PBE0's ε∞ was 3 to 5% under the refractive index at 620 to 980 nm, and that ε∞ with the ions' part was 1 and 10% over the static permittivity. The masses and edges weren't checked.", "cell": 5, "structure_in_r²SCAN": {"cube's_side_Å": 12.3624, "positions_Å": ["In 3.347 9.974 9.361", "In 9.095 12.353 3.958", "In 11.461 7.792 7.463", "In 0.851 4.349 6.014", "In 5.632 9.499 7.032", "In 9.043 0.571 10.909", "In 2.887 8.151 0.499", "Ga 8.870 2.228 1.990", "Ga 6.041 3.204 7.366", "Ga 3.965 4.474 5.076", "Ga 1.202 0.932 0.947", "Ga 8.909 3.220 8.636", "Ga 0.321 10.195 2.050", "Ga 2.706 1.568 5.025", "Ga 5.896 7.218 4.872", "Ga 0.311 10.421 7.828", "Ga 6.612 3.877 0.437", "Ga 0.001 2.024 3.638", "Ga 4.432 4.746 10.743", "Ga 5.589 9.628 0.728", "Ga 10.200 10.279 10.006", "Ga 3.320 11.299 1.643", "Ga 6.162 5.522 2.579", "Ga 2.860 8.358 6.605", "Ga 8.401 5.439 4.407", "Ga 5.187 0.019 4.147", "Ga 0.388 7.159 1.847", "Ga 6.335 1.976 10.367", "Zn 9.698 2.683 5.310", "Zn 10.150 5.175 7.176", "Zn 6.610 2.577 4.050", "Zn 4.436 0.353 7.900", "Zn 5.309 11.804 11.274", "Zn 12.138 0.845 10.485", "Zn 3.252 1.158 10.470", "Zn 10.418 9.545 4.279", "Zn 4.711 7.602 10.493", "Zn 4.343 6.088 7.648", "Zn 7.386 9.993 4.571", "Zn 1.117 1.184 7.677", "Zn 9.920 5.514 1.380", "Zn 0.775 8.879 4.715", "Zn 7.181 0.448 6.464", "Zn 2.875 3.252 8.225", "Zn 12.065 12.005 5.078", "Zn 9.830 6.378 9.955", "Zn 9.353 10.533 7.053", "Zn 10.713 12.200 0.713", "Zn 3.465 5.258 1.195", "Zn 3.862 2.489 2.169", "Zn 0.674 8.593 10.521", "Zn 8.607 7.726 6.559", "Zn 10.531 0.741 7.911", "Zn 7.536 7.101 12.270", "Zn 10.469 8.340 0.112", "Zn 1.289 6.178 8.613", "Zn 12.018 3.702 9.320", "Zn 6.173 0.707 1.105", "Zn 6.977 5.427 9.511", "Zn 1.823 3.332 11.653", "Zn 7.192 8.694 10.009", "Zn 11.268 3.097 0.216", "Zn 12.197 5.930 11.723", "Zn 2.366 6.663 3.962", "Zn 7.336 11.466 8.855", "Zn 4.152 9.211 3.578", "Zn 8.455 10.429 1.094", "Zn 11.092 6.429 4.565", "Zn 0.841 4.180 2.196", "Zn 8.472 7.941 2.664", "O 6.129 8.461 11.755", "O 8.685 12.292 7.602", "O 9.484 11.154 11.977", "O 8.456 9.984 9.470", "O 7.894 6.835 10.336", "O 2.730 8.463 4.731", "O 11.630 8.717 1.716", "O 0.108 2.201 1.755", "O 7.005 0.091 10.511", "O 10.375 8.076 5.521", "O 6.129 3.910 11.003", "O 4.546 8.528 1.769", "O 0.914 7.476 12.289", "O 2.729 7.144 7.975", "O 5.499 1.390 2.867", "O 12.257 10.376 3.867", "O 0.291 3.793 4.042", "O 4.476 4.176 6.916", "O 4.296 11.110 3.179", "O 10.625 12.080 9.682", "O 4.097 11.827 9.784", "O 1.808 2.504 6.352", "O 9.762 2.433 7.225", "O 8.500 2.041 3.823", "O 6.742 7.199 3.109", "O 7.402 2.254 0.828", "O 2.481 5.478 5.439", "O 10.775 1.399 11.827", "O 2.095 9.869 1.722", "O 0.815 8.951 6.692", "O 5.064 1.415 11.719", "O 0.050 4.042 11.267", "O 12.062 1.836 8.838", "O 10.943 1.296 4.524", "O 5.071 5.898 9.423", "O 10.288 6.386 11.903", "O 9.726 4.622 5.370", "O 4.114 0.532 5.568", "O 9.329 0.398 1.938", "O 12.012 5.505 1.472", "O 1.226 10.188 9.370", "O 11.887 5.897 6.423", "O 7.417 4.229 8.099", "O 10.100 11.196 5.326", "O 2.417 3.618 1.158", "O 7.472 6.492 5.613", "O 4.014 6.093 11.916", "O 5.131 4.188 1.609", "O 9.895 3.588 1.429", "O 9.554 6.349 3.185", "O 6.989 11.958 4.620", "O 12.212 7.067 9.419", "O 10.901 9.799 8.115", "O 0.064 12.047 7.011", "O 7.365 5.480 0.953", "O 4.197 10.751 0.105", "O 3.528 9.940 7.256", "O 10.215 4.499 9.077", "O 1.458 1.286 11.481", "O 8.649 8.456 0.807", "O 9.611 6.912 8.004", "O 2.883 0.721 1.598", "O 2.336 6.631 2.038", "O 7.778 9.463 6.496", "O 6.633 2.241 5.957", "O 5.699 9.140 4.781", "O 8.775 9.893 3.194", "O 3.192 3.510 10.285", "O 4.841 5.766 4.066", "O 4.867 7.470 6.455", "O 5.553 2.024 8.688", "O 6.655 11.119 1.095", "O 0.128 11.783 1.156", "O 5.459 8.972 9.111", "O 1.204 4.335 8.216", "O 1.261 0.775 4.173", "O 5.966 11.587 7.474", "O 2.838 1.334 8.514", "O 7.215 4.343 3.552", "O 0.360 7.191 3.767", "O 8.249 2.341 10.102", "O 2.986 8.522 10.805", "O 3.523 2.993 4.085", "O 11.238 9.211 10.990"], "greatest_shear_stress_from_being_held_cubic_GPa": 1.3}, "network_in_r²SCAN": {"percent_of_atoms_by_their_number_of_bonds": {"In": {"5": 43, "6": 57}, "Ga": {"4": 71, "5": 29}, "Zn": {"3": 2, "4": 76, "5": 21}, "O": {"3": 38, "4": 61, "5": 1}}, "bonds'_quartiles_Å": {"In–O": [2.116, 2.161, 2.231], "Ga–O": [1.837, 1.865, 1.91], "Zn–O": [1.947, 1.993, 2.046]}, "percent_of_linked_polyhedra_that_share": {"a corner": 85, "an edge": 15, "a face": 0}, "radius_of_a_cell's_widest_void_to_the_nuclei_Å": 2.5, "Bragg_strength": 0.21, "percent_of_crystal-like_atoms": 2, "mean_Bader_charges_e": {"In": 1.93, "Ga": 1.93, "Zn": 1.31, "O": -1.3}}, "edge_states_in_HSE06": {"highest_filled": {"atoms_that_it_is_spread_over": 16, "percent_on": {"In": 0, "Ga": 1, "Zn": 20, "O": 79}}, "lowest_empty": {"atoms_that_it_is_spread_over": 144, "percent_on": {"In": 7, "Ga": 13, "Zn": 31, "O": 48}}}, "warnings_on_these_values": ["permittivities: soft_polar_mode"], "values": {"gap, in eV": {"r²SCAN": 1.35, "TASK": 2.32, "HSE06": 2.53, "HISS": 3.42, "DD-PBE0": 3.6, "DD-RSH-CAM": 4.44, "G₀W₀ on r²SCAN": 3.09}, "valence edge against a reference at the O atoms, in eV": {"r²SCAN": -9.97, "TASK": -10.43, "HSE06": -10.83, "HISS": -11.82, "DD-PBE0": -11.52, "DD-RSH-CAM": -12.37}, "conduction edge against a reference at the O atoms, in eV": {"r²SCAN": -8.62, "TASK": -8.11, "HSE06": -8.3, "HISS": -8.39, "DD-PBE0": -7.92, "DD-RSH-CAM": -7.94}, "electron's effective mass, in m₀": {"r²SCAN": 0.236, "TASK": 0.293, "HSE06": 0.266}, "optical permittivity ε∞": {"r²SCAN": 4.02, "DD-PBE0": 3.57}, "ions' part of the static permittivity": {"r²SCAN": 8.4}, "density, in g/cm³": {"r²SCAN": 5.59}, "mean In–O bond, in Å": {"r²SCAN": 2.185}, "mean Ga–O bond, in Å": {"r²SCAN": 1.89}, "mean Zn–O bond, in Å": {"r²SCAN": 2.013}, "mean number of bonds of In": {"r²SCAN": 5.57}, "mean number of bonds of Ga": {"r²SCAN": 4.29}, "mean number of bonds of Zn": {"r²SCAN": 4.19}, "mean number of bonds of O": {"r²SCAN": 3.63}}, "ageing_in_r²SCAN": {"trials": 363, "of_which_lowered_the_cell": 4, "lower_forms_taken": 2, "each_cell's_fall_in_energy_eV": [0.32], "like_trials_afterwards_at_random_sites": 24, "falls_of_over_0.04_eV_in_those": []}, "note_on_the_runs": "A run of the ageing, or of its test, holds dozens to hundreds of relaxations, of which only the longest gives the steps and atoms below. A figure in a warning there is one run's.", "run_times": ["anneals by molecular dynamics, and relaxations with a learned potential, and not DFT, 7 runs (154 atoms): 130 to 1,125 s each on one shared H100.", "r²SCAN relaxation of the atoms and the volume, in our DFT code (154 atoms): 35 s on 16 vCPUs (AMD EPYC).", "r²SCAN relaxations that age the cell, in our DFT code (153 atoms): 1,133 s on one H200.", "r²SCAN relaxation of the atoms and the volume, in our DFT code (154 atoms): 15 s on one H200.", "permittivities by perturbation theory, in r²SCAN and then DD-PBE0, in our DFT code (154 atoms): 135 s on one H200.", "single points in r²SCAN, TASK, HSE06, HISS, DD-PBE0, DD-RSH-CAM, with the search for lower states, in our DFT code (154 atoms): 144 s on one H200.", "G₀W₀ on r²SCAN, in our DFT code (154 atoms): 33 s on one H200.", "effective masses by perturbation theory, in r²SCAN, TASK and HSE06, in our DFT code (154 atoms): 21 s on one H200.", "r²SCAN relaxations that test the cell's ageing, in our DFT code (153 atoms): 76 s on one H200."]}